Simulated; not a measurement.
{"material": "amorphous SiO₂/largely crystalline HfO₂ with an oxide layer of 75% Ca and 25% Ra", "family": "dipole layers between amorphous silica and largely crystalline hafnia", "design": {"dopant": "Ca", "codopant": "Ra", "share": 25}, "added_cations_1e14_per_cm2": {"Ca": 5.44, "Ra": 1.81}, "method": "Learned potentials made this structure. NEP89 quenched the two films, and PET-MAD relaxed them, and then, with every mass set to 25 u, melted the middle of the stack at 5000 K, held it at 3200 K for 4.5 ps, cooled it to 1400 K in 9 ps and then to 100 K, and relaxed it. r²SCAN at 500 eV (PAW, Γ point, dipole correction) then relaxed it for up to 12 steps, towards 0.12 eV/Å. Atoms tagged 0 stayed where the potentials put them, and those tagged 2 moved as one body. The undoped stacks' and crystalline oxides' values were calculated beforehand in the DFT code, with the same PAW files. A threshold shift is the vacuum step of a blank, which is the same stack with a layer of HfO₂, less this stack's.", "check_against_measurements": "This method missed its check: for six elements, differences between mean shifts were 0.32 V off, where 0.25 was allowed and predicting no change gives 0.44. That supports a large change's direction, and not its size. The other quantities are unchecked. No measured shift was compared for Ca. No measured shift was compared for Ra.", "limits": "There is no silicon channel, gate metal or fixed charge, and the layer was put at the interface by hand. The potentials have no explicit long-range electrostatics. PET-MAD's energies favour large dipoles more than r²SCAN's do, so it probably exaggerates differences between layers. The slab's free faces can set its gap. The melt's height is fixed by an assumed volume for each oxide, which the added thickness mostly repeats.", "note": "This is one small glass. Its step scatters from glass to glass by 0.6 to 1.2 V, depending on the layer, so only the mean of many is a prediction. A state's shares are as the DFT code divides it among the atoms, and another division would give other shares.", "zero_of_the_shifts": "The blank only adds HfO₂ to HfO₂, which should shift nothing, yet its vacuum step lies 0.26 ± 0.05 V from that of the stack with no layer, for an unknown cause. So the zero of these shifts is unsure by about that much, and those from the blank were mostly more negative than the measured ones.", "threshold_shift_of_all_cells_V": {"mean": -1.107, "standard_error": 0.083, "cells": 127, "mean_from_the_stack_with_no_layer": -0.846}, "r2SCAN": {"vacuum_step_hafnia_less_silica_eV": -0.754, "slab_gap_eV": 4.098, "highest_filled_state_shares": {"O": 0.95, "Si": 0.0, "Hf": 0.05, "Ca": 0.0, "Ra": 0.0}, "lowest_empty_state_shares": {"O": 0.6, "Si": 0.04, "Hf": 0.1, "Ca": 0.15, "Ra": 0.12}, "threshold_shift_V": -0.674, "largest_force_left_eV_per_angstrom": 0.091, "dopants": {"Ca": {"effective_coordination_number": 5.0, "oxygen_bond_angstrom": 2.347, "share_of_its_oxygens_on_Si": 0.46, "share_of_its_oxygens_on_Hf": 0.62}, "Ra": {"effective_coordination_number": 6.11, "oxygen_bond_angstrom": 2.83, "share_of_its_oxygens_on_Si": 0.17, "share_of_its_oxygens_on_Hf": 0.83}}, "Si_O_Si_bridges": 45, "oxygens_on_one_Si": 7, "O_O_bonds": 0}, "structure_from_the_learned_potentials": {"cell_angstrom": [10.5, 10.5, 29.0], "elements": "O Si Si Si O O O Si O O O Si Si O Si O Si Si Si O Si O O Si O O O Si Si O O O O O Si O O Si O O Si O O O O Si O O Si O O O O Si O Si O O O Si Si O O Si O O O O O O O O O O O O O O O Hf O O O Hf O O O Hf O O Hf O Hf O O O O Hf O O O Hf O O Hf O O Hf Hf Hf O O O Hf O Hf O O O O O Hf Hf Hf Hf O O O Hf Hf O O Hf O O O Hf Hf Hf O Hf O O O O O Ca Ca Ra O Ca O O Ca O Ca Ca O Ra O", "tags": "0011110000011011100100011010011000111010011111001101010011111000110111101221211111121212122121112112222112212112212122121212211112221222112122211111111111111111", "positions_angstrom": [[3.377, 3.662, 5.8], [4.443, 4.417, 6.784], [7.191, 6.606, 8.911], [7.53, 3.727, 12.821], [8.604, 7.396, 12.922], [0.157, 8.584, 11.978], [4.053, 10.207, 8.248], [3.452, 9.07, 7.246], [10.32, 10.194, 5.613], [0.429, 7.787, 6.897], [9.6, 4.135, 7.111], [4.224, 8.32, 11.792], [5.038, 0.025, 9.488], [0.727, 4.237, 5.156], [5.549, 5.378, 11.148], [4.98, 1.66, 9.763], [1.375, 8.788, 10.919], [1.226, 7.245, 8.245], [0.24, 4.218, 8.23], [3.518, 1.541, 18.304], [5.361, 7.169, 6.728], [0.87, 9.965, 8.068], [9.397, 2.346, 5.123], [9.142, 8.873, 12.431], [0.352, 1.504, 9.931], [4.699, 8.564, 6.342], [8.466, 3.421, 11.54], [9.644, 3.925, 5.524], [10.428, 0.563, 8.743], [2.678, 7.996, 11.462], [9.131, 10.224, 9.197], [4.219, 6.012, 6.661], [7.773, 5.666, 7.756], [6.551, 6.678, 5.736], [1.635, 1.588, 11.03], [7.159, 2.328, 13.48], [10.132, 4.014, 9.686], [0.819, 9.331, 6.568], [9.486, 2.544, 15.058], [2.749, 7.837, 8.083], [1.814, 3.294, 6.003], [8.124, 7.816, 9.416], [2.753, 1.54, 12.338], [4.548, 8.89, 13.237], [6.199, 4.657, 12.485], [2.889, 2.435, 13.699], [6.019, 4.172, 6.391], [0.948, 5.666, 8.341], [7.927, 9.394, 9.773], [6.58, 10.099, 9.218], [9.992, 1.498, 7.49], [1.764, 10.356, 10.864], [1.41, 1.772, 5.592], [4.04, 3.057, 9.66], [2.364, 9.515, 6.117], [7.235, 5.285, 6.246], [4.942, 6.83, 11.549], [2.582, 2.525, 10.024], [0.792, 7.929, 9.66], [10.024, 3.806, 11.259], [9.366, 6.017, 13.302], [4.112, 3.984, 8.308], [5.928, 7.349, 8.256], [10.37, 1.303, 5.909], [6.763, 5.63, 10.124], [0.608, 2.781, 11.917], [1.483, 3.366, 7.601], [8.014, 9.451, 11.407], [4.696, 9.619, 10.821], [10.21, 5.227, 12.116], [4.53, 4.202, 10.721], [8.346, 4.826, 5.13], [3.62, 9.554, 19.288], [3.39, 5.282, 22.06], [10.389, 0.031, 22.057], [6.646, 6.539, 17.896], [6.889, 7.81, 21.87], [3.104, 6.645, 17.998], [2.768, 4.05, 13.578], [3.235, 7.659, 19.726], [5.074, 6.888, 20.12], [1.582, 3.805, 19.671], [3.46, 4.111, 17.828], [10.39, 3.808, 23.446], [1.637, 6.462, 20.215], [8.638, 2.515, 23.817], [4.954, 10.271, 16.793], [1.64, 1.145, 22.339], [1.182, 8.86, 19.115], [5.139, 7.767, 23.825], [3.39, 3.807, 23.442], [6.608, 9.429, 19.275], [5.142, 1.144, 22.34], [8.649, 1.382, 20.256], [1.645, 0.101, 16.69], [0.075, 1.344, 18.297], [3.388, 2.556, 21.856], [1.941, 0.164, 18.662], [5.163, 1.521, 20.27], [1.644, 4.955, 23.876], [3.39, 0.029, 22.054], [8.64, 6.4, 22.357], [1.639, 2.514, 23.81], [6.704, 1.624, 18.115], [1.673, 5.043, 18.123], [8.64, 10.211, 23.873], [10.391, 5.284, 22.064], [7.046, 7.539, 19.572], [10.389, 9.064, 23.452], [5.22, 0.136, 18.65], [4.373, 2.149, 14.265], [5.14, 2.513, 23.812], [10.382, 2.56, 21.858], [10.329, 2.628, 19.804], [5.14, 4.954, 23.875], [10.303, 7.436, 19.593], [10.381, 7.811, 21.871], [8.637, 7.768, 23.832], [8.864, 8.398, 18.644], [6.888, 2.558, 21.857], [5.406, 3.996, 19.476], [8.639, 1.148, 22.342], [6.975, 2.764, 19.743], [5.142, 6.396, 22.353], [6.891, 3.807, 23.445], [5.812, 4.171, 16.27], [6.645, 10.439, 14.616], [0.725, 3.742, 16.871], [8.333, 0.855, 14.573], [3.39, 9.063, 23.449], [6.892, 5.283, 22.062], [1.641, 10.21, 23.87], [0.416, 1.721, 16.277], [5.139, 10.21, 23.871], [1.637, 7.768, 23.824], [8.642, 4.956, 23.877], [4.936, 5.578, 17.394], [3.64, 2.978, 19.679], [6.89, 9.062, 23.451], [1.622, 1.322, 20.28], [1.64, 6.397, 22.354], [6.891, 0.03, 22.057], [3.388, 7.808, 21.868], [8.623, 6.452, 20.283], [8.723, 3.708, 19.177], [0.13, 6.363, 17.898], [4.738, 4.78, 14.324], [5.315, 0.61, 12.921], [0.487, 8.43, 15.85], [9.34, 9.97, 13.581], [4.914, 2.086, 16.4], [4.617, 6.531, 15.709], [10.316, 6.166, 14.575], [0.656, 4.037, 14.212], [1.697, 2.012, 14.734], [5.304, 8.687, 15.333], [8.515, 0.06, 18.361], [8.293, 4.843, 13.772], [8.468, 4.811, 16.755], [9.349, 0.228, 16.201]]}, "structure_after_r2SCAN": {"cell_angstrom": [10.5, 10.5, 29.0], "elements": "O Si Si Si O O O Si O O O Si Si O Si O Si Si Si O Si O O Si O O O Si Si O O O O O Si O O Si O O Si O O O O Si O O Si O O O O Si O Si O O O Si Si O O Si O O O O O O O O O O O O O O O Hf O O O Hf O O O Hf O O Hf O Hf O O O O Hf O O O Hf O O Hf O O Hf Hf Hf O O O Hf O Hf O O O O O Hf Hf Hf Hf O O O Hf Hf O O Hf O O O Hf Hf Hf O Hf O O O O O Ca Ca Ra O Ca O O Ca O Ca Ca O Ra O", "tags": "0011110000011011100100011010011000111010011111001101010011111000110111101221211111121212122121112112222112212112212122121212211112221222112122211111111111111111", "positions_angstrom": [[3.377, 3.662, 5.8], [4.443, 4.417, 6.784], [7.202, 6.617, 8.91], [7.517, 3.634, 12.833], [8.562, 7.212, 12.899], [0.059, 8.605, 11.99], [4.053, 10.207, 8.248], [3.452, 9.07, 7.246], [10.32, 10.194, 5.613], [0.429, 7.787, 6.897], [9.6, 4.135, 7.111], [4.203, 8.298, 11.81], [5.034, 0.008, 9.502], [0.727, 4.237, 5.156], [5.587, 5.38, 11.186], [4.997, 1.647, 9.74], [1.319, 8.772, 10.974], [1.226, 7.245, 8.245], [0.24, 4.218, 8.23], [3.388, 1.19, 18.533], [5.361, 7.169, 6.728], [0.87, 9.965, 8.068], [9.397, 2.346, 5.123], [9.036, 8.732, 12.477], [0.446, 1.532, 9.856], [4.699, 8.564, 6.342], [8.452, 3.365, 11.54], [9.644, 3.925, 5.524], [10.428, 0.563, 8.743], [2.63, 8.011, 11.57], [9.138, 10.268, 9.287], [4.219, 6.012, 6.661], [7.773, 5.666, 7.756], [6.551, 6.678, 5.736], [1.634, 1.568, 11.06], [7.086, 2.233, 13.466], [10.153, 4.009, 9.703], [0.819, 9.331, 6.568], [9.33, 2.344, 15.277], [2.749, 7.837, 8.083], [1.814, 3.294, 6.003], [8.17, 7.832, 9.327], [2.71, 1.471, 12.411], [4.604, 8.835, 13.257], [6.215, 4.639, 12.532], [2.726, 2.24, 13.856], [6.019, 4.172, 6.391], [0.948, 5.666, 8.341], [7.932, 9.378, 9.784], [6.573, 10.068, 9.236], [9.992, 1.498, 7.49], [1.702, 10.337, 10.895], [1.41, 1.772, 5.592], [4.07, 3.053, 9.671], [2.364, 9.515, 6.117], [7.235, 5.285, 6.246], [4.908, 6.813, 11.534], [2.637, 2.534, 10.123], [0.809, 7.911, 9.68], [10.023, 3.749, 11.277], [9.362, 5.88, 13.363], [4.112, 3.984, 8.308], [5.928, 7.349, 8.256], [10.37, 1.303, 5.909], [6.802, 5.683, 10.168], [0.567, 2.682, 11.93], [1.483, 3.366, 7.601], [7.944, 9.323, 11.415], [4.651, 9.602, 10.829], [10.219, 5.135, 12.172], [4.609, 4.186, 10.718], [8.346, 4.826, 5.13], [3.439, 9.198, 19.546], [3.236, 4.893, 22.327], [10.235, -0.358, 22.324], [6.5, 6.146, 18.155], [6.735, 7.42, 22.136], [2.974, 6.33, 18.199], [2.62, 3.86, 13.833], [3.099, 7.295, 19.967], [4.922, 6.526, 20.38], [1.411, 3.42, 19.878], [3.397, 3.82, 18.173], [10.236, 3.419, 23.712], [1.501, 6.114, 20.465], [8.484, 2.125, 24.084], [4.768, 9.829, 17.05], [1.486, 0.756, 22.606], [0.988, 8.529, 19.294], [4.985, 7.378, 24.092], [3.236, 3.418, 23.709], [6.462, 9.045, 19.506], [4.988, 0.755, 22.606], [8.511, 0.976, 20.51], [1.483, -0.195, 16.881], [-0.058, 1.072, 18.476], [3.234, 2.166, 22.123], [1.79, -0.171, 18.866], [5.007, 1.1, 20.535], [1.49, 4.565, 24.143], [3.236, -0.36, 22.32], [8.486, 6.011, 22.624], [1.485, 2.125, 24.077], [6.535, 1.234, 18.365], [1.571, 4.683, 18.36], [8.486, 9.822, 24.14], [10.237, 4.895, 22.331], [6.882, 7.158, 19.829], [10.235, 8.675, 23.719], [5.058, -0.25, 18.902], [4.205, 1.948, 14.444], [4.986, 2.124, 24.078], [10.228, 2.17, 22.125], [10.176, 2.247, 20.068], [4.986, 4.564, 24.142], [10.157, 7.078, 19.845], [10.227, 7.422, 22.137], [8.483, 7.379, 24.098], [8.735, 8.036, 18.842], [6.734, 2.168, 22.124], [5.281, 3.588, 19.882], [8.485, 0.758, 22.609], [6.838, 2.365, 20.01], [4.988, 6.007, 22.62], [6.737, 3.417, 23.712], [5.658, 3.827, 16.464], [6.385, 10.571, 14.971], [0.7, 3.458, 16.985], [8.188, 0.713, 14.744], [3.236, 8.673, 23.715], [6.738, 4.893, 22.328], [1.487, 9.82, 24.137], [0.299, 1.426, 16.449], [4.985, 9.82, 24.138], [1.483, 7.379, 24.09], [8.488, 4.566, 24.144], [4.805, 5.282, 17.527], [3.519, 2.602, 19.943], [6.736, 8.673, 23.718], [1.428, 0.91, 20.529], [1.486, 6.008, 22.62], [6.737, -0.36, 22.324], [3.234, 7.418, 22.135], [8.474, 6.116, 20.547], [8.57, 3.311, 19.423], [-0.019, 5.959, 18.194], [4.697, 4.449, 14.463], [5.218, 0.571, 13.027], [0.162, 8.106, 16.33], [9.017, 9.736, 13.72], [4.967, 1.6, 16.508], [4.601, 6.259, 15.832], [10.258, 6.064, 14.666], [0.509, 3.857, 14.475], [1.499, 1.73, 14.804], [5.157, 8.486, 15.42], [8.363, -0.281, 18.563], [8.326, 4.662, 13.839], [8.382, 4.502, 16.97], [9.172, 0.01, 16.358]]}, "run_times": ["melt and quench of 2 cells with the learned potential PET-MAD, 64 runs (160 atoms): 3,443 to 6,582 s each on 4 vCPUs (AMD EPYC, Intel Xeon).", "r²SCAN relaxation, 127 runs (160 atoms): 231 to 2,718 s each on 16 vCPUs (AMD EPYC, Intel Xeon).", "HSE06 single point, 4 runs (160 atoms): 812 to 946 s each on 16 vCPUs (Intel Xeon)."]}